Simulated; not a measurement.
{"formula": "HfZr2Pt4Sb4", "space_group": "I-42m", "property": "refractive index and optical absorption", "method": {"name": "r²SCAN by independent particles, moved to HSE06's gap, without excitons, local fields, phonons or spin–orbit coupling", "program": "dft", "known_error": "In our tests on 54 crystals with direct gaps over 1.2 eV, it missed the refractive index measured below the gap by 3% on average, while Abbe numbers were about a quarter too high, and absorption near the edge was often only half the measured."}, "notes": ["If p, d or f levels of Pt and Sb form a band edge, spin–orbit coupling mixes them, which can brighten a weak or forbidden transition, though not one that parity forbids.", "The onsets share the error of HSE06's gap. In our tests on nine compounds of Pd, Pt or Ir without moments, none an oxide, fluoride or chloride, HSE06 missed the measured gap by 0.3 eV on average, either way.", "Coordinates of k are in the reciprocal axes of the conventional cell.", "The remaining notes are on the crystal's structure and ground state.", "With spin–orbit coupling a gap in r²SCAN is usually too narrow, so it needn't be nearer the real one than the gap without."], "caution": "Some of these results are doubtful; see the notes after them.", "values": {"refractive_index_at_long_wavelengths": 3.85, "electronic_permittivity": 14.8, "refractive_index_at_589_nm": 5.29, "refractive_index_at_589_nm_by_polarisation": {"across c": 5.34, "along c": 5.21}, "birefringence_at_long_wavelengths": 0.048, "birefringence_at_589_nm": 0.124, "abbe_number": null, "onset_of_direct_absorption_at_1_per_μm_eV": 1.92, "onset_above_band_gap_eV": 0.65, "onset_of_direct_absorption_at_10_per_μm_eV": 2.09, "direct_absorption_at_589_nm_per_μm": 11, "efficiency_of_an_ideal_solar_cell_0.5_μm_thick_by_direct_absorption_percent": 14.3}, "structure": {"cell": {"a": 6.37, "c": 12.532}, "sites": [["Hf", "2a", 0, 0, 0], ["Zr", "4d", 0, 0.5, 0.25], ["Pt", "8i", 0.2342, 0.2342, 0.1298], ["Sb", "4c", 0, 0.5, 0], ["Sb", "4e", 0, 0, 0.2661]], "relaxed_in": "r²SCAN", "starting_structure": "a calculated one from the Open Quantum Materials Database"}, "ground_state": {"method": "r²SCAN", "program": "dft", "energy_above_hull_meV_per_atom": 0, "magnetic_order": "none"}, "notes_on_the_results": {"notes": ["Every transition is moved up by 0.28 eV, which makes the least direct gap 1.92 eV, as in HSE06. The band gap in HSE06 is 1.26 eV, and without phonons nothing is absorbed between the two.", "The transition across r²SCAN's least direct gap, at a point near k = (0.07, 0, 0.5), is weak: its Kane energy 2|p|²/m is 0.87 eV, as a mean over polarisations (0.97 across c and 0.67 along c). The first transition at that point whose mean Kane energy is 1 eV or more lies 0.38 eV higher.", "Up to 9 eV, the mean ε₂, smoothed, has a peak of 29 at 2.8 eV.", "Light of 589 nm lies above the direct gap, so the index there is the real part of a complex one, which we haven't tested and which can change fast with the wavelength. The mean index rises by 0.6814 from 656 to 486 nm, for an Abbe number of 6.3, which doesn't count, since the crystal absorbs at or near those wavelengths.", "Sunlight (AM1.5G) offers 37.0 mA/cm² above the band gap of 1.26 eV, of which a film 500 nm thick on a mirror, with no reflection at its front, absorbs 16.4 by direct transitions. With only the radiative loss of a perfect absorber with that gap, a film's efficiency would be 14.3%. With so indirect a gap a real film also absorbs with a phonon's help, as silicon does, and could be far more efficient.", "Spin–orbit coupling, which is left out, narrows the least direct gap by 0.15 eV, and may move the onsets by as much.", "The remaining notes are on the crystal's structure and ground state.", "Without spin–orbit coupling, a narrow gap in r²SCAN of a compound of Sb, Te, Hg or Tl can be too wide as well as too narrow."]}, "run_times": {"this_property": ["HSE06 single point with band energies (11 atoms, 75 k-points, bands at 9 k-points): 96 s on 16 vCPUs (AMD EPYC).", "r²SCAN single point with independent-particle optics, 2 runs (11 atoms, 75 k-points): 37 s (1 k-point for the optics, 55 empty bands) and 4.6 min (83 empty bands) on 4 vCPUs (AMD EPYC).", "Together these used 46 vCPU-minutes."]}}